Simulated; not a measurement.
{"formula": "CaGeO3", "space_group": "Pnma", "property": "relaxed structure and ground state", "method": {"name": "r²SCAN", "program": "dft", "in_general": "The crystal is relaxed with density functional theory in a plane-wave PAW code, using r²SCAN, a meta-GGA functional, with spin. DFT starts from a learned potential's guess (PET-MAD or PET-OMat) where that lies near the starting structure, and from the starting structure too where the guess goes far. A few collinear magnetic orders are tried wherever a moment survives, and the relaxation keeps the starting symmetry unless such an order lowers it. All this is at 0 K, for perfectly ordered crystals, without zero-point energy, spin–orbit coupling, a Hubbard U or long-range dispersion forces."}, "values": {"volume_Å3_per_atom": 10.36, "density_g_per_cm3": 5.15, "formation_energy_eV_per_atom": -2.471, "cohesive_energy_eV_per_atom": 5.37, "band_gap_eV": 2.88, "least_direct_gap_eV": 2.96, "magnetic_order": "none"}, "structure": {"cell": {"a": 5.285, "b": 7.449, "c": 5.261}, "sites": [["Ca", "4c", 0.035, 0.25, 0.493], ["Ge", "4a", 0, 0, 0], ["O", "4c", 0.4882, 0.25, 0.5676], ["O", "8d", 0.2145, 0.5351, 0.7136]], "relaxed_in": "r²SCAN", "starting_structure": "a calculated one from the Materials Project", "before_relaxation": {"space_group": "Pnma", "cell": {"a": 5.374, "b": 7.553, "c": 5.332}, "sites": [["Ca", "4c", 0.0399, 0.25, 0.4917], ["Ge", "4a", 0, 0, 0], ["O", "4c", 0.484, 0.25, 0.5737], ["O", "8d", 0.2121, 0.5384, 0.7104]]}}, "notes_on_the_results": {"notes": ["Relaxed CaGeO₃: space group Pnma, 20 atoms in the primitive cell, 10.36 Å³ per atom, 5.15 g/cm³", "Neighbours: Ca has 10 O (8 at 2.32 to 2.60 and 2 at 2.92 to 2.96 Å) [2 more O at 3.12 Å]. Ge has 6 O at 1.90 Å [GeO₆ octahedron]. O1 has 2 Ge at 1.90 Å (158° apart) and 4 Ca (2 at 2.32 to 2.43 and 2 at 2.92 to 2.96 Å). O2 has 2 Ge at 1.90 Å (157° apart) and 3 Ca (1 at 2.34, 1 at 2.54 and 1 at 2.60 Å). The shortest Ca–Ge distance is 3.08 Å, Ca–Ca 3.68 Å and Ge–Ge 3.72 Å.", "Formation energy: −2.471 eV per atom, from fcc Ca (space group Fm-3m), Ge (space group Fd-3m) and O₂ molecules.", "Magnetism: no moments survive from a start with parallel spins.", "Band gap (r²SCAN): 2.88 eV, indirect, from the zone-boundary point k = (0.5, 0, 0.5) to Γ. The least direct gap is 2.96 eV, at Γ. Here k is in the reciprocal axes of the conventional cell."]}, "run_times": {"this_calculation": ["r²SCAN single point, 2 runs (20 atoms): 18 s (54 k-points, spin-polarised) and 21 s (200 k-points) on 4 vCPUs (AMD EPYC).", "r²SCAN relaxation (20 atoms, 54 k-points, 5 steps): 5 s on 16 vCPUs (AMD EPYC).", "r²SCAN single point with band energies (20 atoms, 54 k-points, bands at 81 k-points): 10 s on 16 vCPUs (AMD EPYC).", "r²SCAN single point with band energies (20 atoms, 54 k-points, bands at 16 k-points): 12 s on 4 vCPUs (AMD EPYC).", "Together these used 7.4 vCPU-minutes."]}}